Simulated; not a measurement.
{"formula": "W3Te2Se4", "space_group": "P-6m2", "property": "point defect", "of": {"defect": "Nb on W's site", "site": ["W", "2h", "1/3", "2/3", 0.3295]}, "method": {"name": "r²SCAN+rVV10 supercell at one k-point, searched from several starting structures in PBEsol, corrected for its size, and set against HSE06's band edges", "program": "VASP 6.6.1, with our DFT code for the band edges and the permittivity, and pydefect 0.10.1 for the correction", "known_error": "Twenty-four acceptors' levels were 0.26 eV from measured ones on average, and mostly too deep; formation energies were 0.5 eV off for Schottky and Frenkel pairs, nearly all in halides, and a like calculation of neutral oxygen vacancies was 0.8 eV off."}, "notes": ["Charges from +1 to −1 were calculated, in a supercell of 81 atoms whose images lie 10.1 Å apart. There, at one mean-value k-point, away from Γ, VASP relaxed eleven defect structures with PBEsol, and then, with r²SCAN+rVV10, the best at each charge that the defect held. A relaxation stops, often at its first step in the second functional, once it is predicted to gain under 4 meV more in the first or 8 meV in the second, and that gain is counted. One that runs out of steps may have up to 50 meV left. The size correction (after Kumagai and Oba) uses a static permittivity of 6.0 to 16.1 by axis. Of two sites it is on the one that is lowest at a charge of +1, by 0.30 eV in PBEsol. Its other charges were started only there, and on another site its levels may differ.", "Where Nb has a partly filled d or f shell, its levels are less sure, since r²SCAN misplaces such a shell.", "Each charge's spin was chosen at a k-point that splits degenerate levels, and in PBEsol unless another came close there, so a higher one may be the true one. Only the nearest neighbours are listed, so longer bonds may be left out.", "The remaining notes are on the crystal's structure and ground state.", "Without spin–orbit coupling, a narrow gap in r²SCAN+rVV10 of a compound of Sb, Te, Hg or Tl can be too wide as well as too narrow.", "With spin–orbit coupling a gap in r²SCAN+rVV10 is usually too narrow, so it needn't be nearer the real one than the gap without."], "caution": "Some of these results are doubtful; see the notes after them.", "values": {"host_band_gap_eV": 1.09, "stable_charges": [0, -1], "transition_levels": [{"charges": "0/-1", "above_valence_band_eV": 0.08, "below_conduction_band_eV": 1.01, "kind": "shallow acceptor"}], "formation_energy_with_fermi_level_at_valence_band_top_eV": {"0": 0.0, "-1": 0.08}, "formation_energy_with_fermi_level_in_mid_gap_eV": -0.46, "growth_for_these_energies": {"favours_the_defect": "most", "chemical_potentials_from_elements_at_0_K_eV": {"Nb": -1.3, "W": 0.0}, "in_equilibrium_with": ["the phases into which the crystal would decompose, in its place", "solid WTe₂ from the Materials Project", "solid NbTe₂ from the Materials Project"]}}, "structure": {"cell": {"a": 3.373, "c": 20.91}, "sites": [["W", "1a", 0, 0, 0], ["W", "2h", "1/3", "2/3", 0.3295], ["Te", "2h", "1/3", "2/3", 0.0893], ["Se", "2g", 0, 0, 0.251], ["Se", "2g", 0, 0, 0.4079]], "relaxed_in": "r²SCAN+rVV10", "starting_structure": "a calculated one from the Alexandria database"}, "ground_state": {"method": "r²SCAN+rVV10", "program": "our DFT code", "energy_above_hull_meV_per_atom": 50, "magnetic_order": "none"}, "notes_on_the_results": {"notes": ["Aligned by the mean electrostatic potential, HSE06's valence-band top lies 0.15 eV below r²SCAN+rVV10's, and its conduction-band bottom 0.14 eV above r²SCAN+rVV10's, whose gap is 0.80 eV with the supercell's settings. These values leave out spin–orbit coupling, which narrows the ground state's gap by 0.24 eV. Unless it is said below, a deep level stays put while those edges move, so its depth changes by that edge's shift.", "The level (0/−1) is shallow: no deeper state of its hole was found by a search that began in PBEsol, and a hydrogen-like model with a calculated band mass of 0.78 free-electron masses binds it by roughly 0.079 eV.", "At a charge of −1, it has 6 Se at 2.59 Å, where W had 6 Se at 2.55 Å.", "These energies put the crystal 50 meV per atom above its competing phases of other formulas, so it is taken as level with them, which narrows the chemical potentials' range or fixes them.", "With the Fermi level at the valence-band top, the formation energy is 0.33 eV at a charge of +1. By these runs that charge is never stable, and in a larger cell the defect may not keep it.", "With the Fermi level less than 1.01 eV below the conduction-band bottom its energy is below zero, so it would form until it had pushed the Fermi level back."]}, "run_times": {"this_property": ["Our DFT code, r²SCAN single point, 2 runs (9 atoms): 12 s (98 k-points) and 16 s (242 k-points) on 4 vCPUs (AMD EPYC).", "Our DFT code, r²SCAN single point with band energies, 2 runs (9 atoms, 98 k-points): 12 s (bands at 6 k-points) and 16 s (bands at 39 k-points) on 4 vCPUs (AMD EPYC).", "Our DFT code, HSE06 single point with band energies (9 atoms, 128 k-points, bands at 3 k-points): 1.8 min on 16 vCPUs (AMD EPYC).", "Our DFT code, r²SCAN single point with band energies (9 atoms, 162 k-points, bands at 4 k-points): 12 s on 4 vCPUs (AMD EPYC).", "Our DFT code, r²SCAN DFPT Γ-point phonons, permittivity and Born charges with their ground state (9 atoms, 242 k-points, further k-points of its own for the field's response): 75 s on 16 vCPUs (AMD EPYC).", "pydefect, finite-size charge corrections, 11 runs: 2 to 4 s each on 4 vCPUs (AMD EPYC), summing to 32 s.", "Its runs, timed or not, include those on the perfect crystal, and any on an element, but not those behind its hull of competing phases."]}}